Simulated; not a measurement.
{"formula": "BaAu4As3", "space_group": "P4/mmm", "property": "orbital make-up of the electronic states", "method": {"name": "r²SCAN, with Löwdin's projections of the states", "program": "our DFT code", "known_error": "In our tests on 61 crystals, our DFT code and VASP agreed within 0.05 eV on a centre and 1 point on a share nine times in ten, but another choice of orbitals often changes a share by 10 to 60% of itself, and typically moves a centre by 0.1 eV, or by 0.3 for an early metal's d and 0.7 for a metal's p."}, "notes": ["Our DFT code projects the states on free atoms' orbitals, made orthogonal by Löwdin's method, and our own script averages over energy, so counts and shares are approximate.", "A shell's centre is the mean energy of the middle 80% of its filled states, over all its element's atoms, and its marks are the means around their 10% and 90% points. Its count includes its share of the bonds, so a formally empty shell has one too.", "Energies are from the Fermi level, and states are counted down to −12 eV, or −17 for Ba 5p, As 4s and As 4p. A shell may have gaps between its marks, so its centre is a mean and needn't be a level. Weight in a distant band can pull a mark far out, and the centre too.", "Densities of states are of both spins, and are converged to about 5%, except beside narrow peaks and in dips. Those at the Fermi level are averaged over about 0.1 eV, so beside a steep edge they take in its tail.", "The rest of the states lies in shells that aren't named, such as most elements' outer s, or in no orbital, as between the atoms. Most metals' empty p shells aren't projected on, so their neighbours' counts and shares take in part of that weight.", "The empty d shell of Ba is projected on for the shares, and not for the counts.", "The d shell of Ba is wide enough to take in part of the neighbours' states, so its weight at the Fermi level can be too high.", "These states are calculated without spin–orbit coupling, which would split Au 5d and Ba 5p."], "structure": {"cell": {"a": 4.702, "c": 8.017}, "sites": [["Ba", "1a", 0, 0, 0], ["Au", "4i", 0, 0.5, 0.3198], ["As", "1b", 0, 0, 0.5], ["As", "2h", 0.5, 0.5, 0.1588]], "relaxed_in": "r²SCAN", "starting_structure": "a calculated one from the Alexandria database"}, "values": {"filled_shells": {"Ba 5p": {"electrons_per_atom": 6.0, "centre_eV": -13.74, "lower_mark_eV": -14.2, "upper_mark_eV": -12.6}, "Au 5d": {"electrons_per_atom": 9.7, "centre_eV": -4.56, "lower_mark_eV": -5.9, "upper_mark_eV": -2.8}, "As 4s": {"electrons_per_atom": 1.8, "centre_eV": -11.33, "lower_mark_eV": -13.3, "upper_mark_eV": -3.8}, "As 4p": {"electrons_per_atom": 3.8, "centre_eV": -4.02, "lower_mark_eV": -6.8, "upper_mark_eV": -0.8}}, "states_at_the_fermi_level_per_eV_per_atom": 0.27, "mean_states_per_eV_per_atom_in_ranges_from_the_fermi_level": {"−1.5 to 0 eV": 0.37, "−0.3 to 0 eV": 0.28, "0 to 0.3 eV": 0.33, "0 to 1.5 eV": 0.39}, "shares_at_the_fermi_level_percent": {"As 4p": 50, "Au 5d": 21, "Ba 5d": 11, "As 4s": 2, "the rest": 16}, "states_at_the_fermi_level_per_eV_per_atom_of_its_element": {"Ba 5d": 0.24, "Au 5d": 0.11, "As 4s": 0.018, "As 4p": 0.36}}, "ground_state": {"method": "r²SCAN", "program": "our DFT code", "energy_above_hull_meV_per_atom": 152, "magnetic_order": "none"}, "notes_on_the_results": {"notes": ["Within 1.5 eV of the Fermi level the density of states, per eV and atom and averaged over about 0.1 eV, is highest (0.67) at +1.00 eV. Within 1.5 eV of the Fermi level it is lowest (0.23) at +0.50 eV."]}, "run_times": {"this_property": ["Our DFT code, r²SCAN single point with density of states, 2 runs (8 atoms, 320 k-points, 1,568-point k-mesh for the density of states): 18 to 21 s each on 16 vCPUs (Intel Xeon).", "Of these, the runs added for the analysis of the shells (methods run: r²SCAN) used 4.8 vCPU-minutes.", "Of these, the runs added for the analysis of the Fermi level (methods run: r²SCAN) used 5.6 vCPU-minutes.", "A calculation may also rest on runs that weren't added for it."]}}